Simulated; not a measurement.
{"formula": "CrRh3", "space_group": "Pm-3m", "property": "surface energy and work function", "of": {"face": "(1 1 1)", "termination": "CrRh3, with CrRh3 at 2.18 Å beneath it as cut"}, "method": {"name": "r²SCAN on a slab", "program": "dft", "known_error": "In our r²SCAN tests on four faces of Fe and Ni, work functions were 0.25 to 1.0 eV too low, and Fe's mean surface energy matched measurement; other magnets' are untested."}, "notes": ["The slab was started in the crystal's magnetic order, and no other was tried at the face.", "The surface stress is rough: in our test on one face of a metal, it went from 0.8 to 1.9 N/m with the mesh and the thickness.", "The moments are sizes, for each element's outermost atoms, however deep those lie. Each is within a sphere whose radius is about 0.4 of its atom's shortest bond, so a change in that bond at the face changes the value by that alone.", "The cut breaks 24.2 Cr–Rh (2.68 Å) and 24.2 Rh–Rh (2.68 Å) bonds per nm², for the two new faces together.", "The slab is bare and stoichiometric. A learned potential (PET-OMat) chose its cut and starting positions, from which r²SCAN relaxed it. A reconstruction may have been missed, and no other thickness was tried.", "The remaining notes are on the crystal's structure and ground state.", "r²SCAN can give a metal moments that are too large, or that the real one lacks, and can choose the wrong order."], "caution": "Some of these results are doubtful; see the notes after them.", "structure": {"cell": {"a": 3.784}, "sites": [["Cr", "1a", 0, 0, 0], ["Rh", "3c", 0, 0.5, 0.5]], "relaxed_in": "r²SCAN", "starting_structure": "a calculated one from the Materials Project", "slab": {"atoms": 24, "thickness_A": 13.1, "surface_cell": {"a": 5.35, "b": 5.35, "gamma": 120.0}}}, "values": {"surface_energy_J_per_m2": 2.17, "work_function_eV": 4.83, "tensile_surface_stress_averaged_over_directions_N_per_m": 1.9, "outer_atoms_move_out_from_slab_middle_A": {"Cr": -0.02, "Rh": -0.06}, "moment_within_spheres_of_topmost_atoms_μB": {"Cr": 3.29}, "their_moment_within_spheres_in_the_crystal_μB": {"Cr": 2.85}}, "ground_state": {"method": "r²SCAN", "program": "dft", "energy_above_hull_meV_per_atom": 0, "magnetic_order": "antiferromagnetic"}, "notes_on_the_results": {"notes": ["The crystal itself has a stress across the face that comes to 0.4 N/m, so the surface stress may be off by about as much.", "The remaining notes are on the crystal's structure and ground state.", "An estimate puts this formula's other structure higher. It rests on a stored DFT result in the DFT code's r²SCAN."]}, "run_times": {"this_property": ["The learned potential PET-OMat, screening and relaxations of candidate slabs, 3 runs (at most 96 atoms): from 19 s (1 face) to 36 s (8 faces) on 16 vCPUs, summing to 77 s.", "r²SCAN relaxation in a fixed cell, 4 runs (spin-polarised, cell with vacuum): from 3.5 min (24 atoms, 49 k-points, 5 steps) to 8.8 min (32 atoms, 35 k-points, 4 steps) on 16 vCPUs, summing to 24 min.", "r²SCAN single point, 5 runs (spin-polarised): from 2.5 min (24 atoms, 121 k-points, cell with vacuum) to 10 min (32 atoms, 88 k-points, cell with vacuum) on 16 vCPUs, summing to 28 min.", "r²SCAN single point, 2 runs (8 atoms, spin-polarised): 3.2 min (1,815 k-points) and 13 min (2,178 k-points) on 4 vCPUs (Intel Xeon).", "Together these used 15 vCPU-hours.", "These runs were for 4 cuts of its faces together."]}}